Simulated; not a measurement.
{"material": "amorphous SiO₂/largely crystalline HfO₂ with an oxide layer of 75% Mg and 25% Li", "family": "dipole layers between amorphous silica and largely crystalline hafnia", "design": {"dopant": "Mg", "codopant": "Li", "share": 25}, "added_cations_1e14_per_cm2": {"Li": 1.81, "Mg": 5.44}, "method": "Learned potentials made this structure. NEP89 quenched the two films, and PET-MAD relaxed them, and then, with every mass set to 25 u, melted the middle of the stack at 5000 K, held it at 3200 K for 4.5 ps, cooled it to 1400 K in 9 ps and then to 100 K, and relaxed it. r²SCAN at 500 eV (PAW, Γ point, dipole correction) then relaxed it for up to 12 steps, towards 0.12 eV/Å. Atoms tagged 0 stayed where the potentials put them, and those tagged 2 moved as one body. The undoped stacks' and crystalline oxides' values were calculated beforehand in the DFT code, with the same PAW files. A threshold shift is the vacuum step of a blank, which is the same stack with a layer of HfO₂, less this stack's.", "check_against_measurements": "This method missed its check: for six elements, differences between mean shifts were 0.32 V off, where 0.25 was allowed and predicting no change gives 0.44. That supports a large change's direction, and not its size. The other quantities are unchecked. No measured shift was compared for Li.", "limits": "There is no silicon channel, gate metal or fixed charge, and the layer was put at the interface by hand. The potentials have no explicit long-range electrostatics. PET-MAD's energies favour large dipoles more than r²SCAN's do, so it probably exaggerates differences between layers. The slab's free faces can set its gap. The melt's height is fixed by an assumed volume for each oxide, which the added thickness mostly repeats.", "note": "This is one small glass. Its step scatters from glass to glass by 0.6 to 1.2 V, depending on the layer, so only the mean of many is a prediction. A state's shares are as the DFT code divides it among the atoms, and another division would give other shares.", "zero_of_the_shifts": "The blank only adds HfO₂ to HfO₂, which should shift nothing, yet its vacuum step lies 0.26 ± 0.05 V from that of the stack with no layer, for an unknown cause. So the zero of these shifts is unsure by about that much, and those from the blank were mostly more negative than the measured ones.", "threshold_shift_of_all_cells_V": {"mean": -0.521, "standard_error": 0.086, "cells": 126, "mean_from_the_stack_with_no_layer": -0.262}, "r2SCAN": {"vacuum_step_hafnia_less_silica_eV": -1.704, "slab_gap_eV": 4.038, "highest_filled_state_shares": {"Si": 0.03, "O": 0.95, "Hf": 0.0, "Mg": 0.01, "Li": 0.0}, "lowest_empty_state_shares": {"Si": 0.0, "O": 0.4, "Hf": 0.6, "Mg": 0.0, "Li": 0.0}, "threshold_shift_V": 0.456, "largest_force_left_eV_per_angstrom": 0.104, "dopants": {"Li": {"effective_coordination_number": 2.89, "oxygen_bond_angstrom": 2.016, "share_of_its_oxygens_on_Si": 0.71, "share_of_its_oxygens_on_Hf": 0.43}, "Mg": {"effective_coordination_number": 4.15, "oxygen_bond_angstrom": 2.041, "share_of_its_oxygens_on_Si": 0.62, "share_of_its_oxygens_on_Hf": 0.48}}, "Si_O_Si_bridges": 42, "oxygens_on_one_Si": 12, "O_O_bonds": 0}, "structure_from_the_learned_potentials": {"cell_angstrom": [10.5, 10.5, 28.0], "elements": "Si O O O O O O Si O Si O O Si O Si Si O O O O O O O Si O Si Si Si O Si O O Si O Si O O O Si Si O O O O O O Si Si O O O O O O Si Si O O O O O Si Si O O O O Si O Si O Si Hf O O Hf O O Hf Hf Hf O O Hf O O Hf O O O O O O Hf Hf O O Hf O O O O O O O O Hf O O Hf O O Hf Hf O O Hf O O O O O O Hf O Hf O O O Hf O O O Hf Hf Hf Hf O O O O O Hf Hf Mg Li Li O O Mg Mg Mg Mg O O Mg O O O", "tags": "111010101010111010011001010101100011111010010110000111001101001101000001211112221112221121212212111211121112221221221211222121111212212121212222111111111111111", "positions_angstrom": [[7.916, 5.16, 14.393], [5.139, 1.538, 12.545], [2.675, 8.203, 14.624], [4.388, 4.452, 6.327], [0.756, 2.94, 14.54], [7.135, 4.186, 6.26], [1.896, 2.018, 12.32], [8.097, 5.47, 6.636], [8.652, 3.906, 15.184], [2.338, 1.19, 6.072], [6.385, 1.39, 10.104], [5.652, 2.505, 7.705], [5.548, 6.269, 9.29], [6.944, 6.434, 10.117], [8.631, 3.665, 11.872], [0.326, 8.301, 8.697], [8.067, 8.124, 12.005], [5.387, 7.601, 8.305], [7.51, 8.94, 7.238], [7.218, 10.412, 12.134], [3.932, 3.946, 14.945], [2.685, 3.723, 8.04], [7.8, 0.941, 7.829], [1.451, 1.63, 13.929], [9.202, 10.196, 5.683], [6.556, 1.351, 11.736], [0.176, 9.542, 6.014], [4.775, 5.222, 14.346], [9.549, 5.746, 5.935], [1.22, 3.189, 11.321], [9.428, 6.192, 10.646], [5.148, 8.707, 6.043], [6.307, 1.23, 8.476], [0.181, 9.492, 7.628], [1.73, 8.44, 11.325], [7.737, 2.366, 12.322], [9.492, 8.473, 9.635], [4.235, 5.899, 10.182], [8.229, 5.485, 9.776], [5.132, 10.328, 6.299], [8.409, 4.921, 12.86], [1.743, 5.409, 6.099], [5.978, 4.854, 8.541], [10.221, 3.356, 11.926], [0.517, 6.892, 7.906], [3.366, 1.797, 9.805], [3.32, 5.69, 11.502], [0.481, 6.482, 6.332], [0.49, 7.967, 5.547], [2.345, 2.781, 5.614], [3.814, 0.568, 5.754], [2.594, 9.636, 11.95], [1.591, 8.472, 9.707], [2.812, 1.013, 14.593], [2.765, 4.144, 6.469], [6.256, 7.944, 6.974], [8.113, 3.996, 10.39], [4.268, 5.511, 12.819], [8.501, 5.274, 8.211], [2.2, 4.508, 11.416], [6.557, 0.323, 5.637], [7.849, 10.387, 6.567], [6.582, 8.862, 12.217], [0.199, 8.236, 11.934], [1.267, 0.123, 5.442], [1.001, 2.731, 9.787], [5.297, 0.058, 7.925], [2.272, 2.344, 8.785], [1.971, 1.234, 7.655], [5.749, 4.013, 7.151], [7.004, 6.656, 6.356], [9.354, 7.758, 11.098], [10.081, 2.117, 22.123], [4.725, 0.361, 18.649], [7.207, 3.84, 18.937], [0.828, 5.663, 18.393], [9.941, 9.013, 16.548], [3.683, 3.865, 22.549], [2.24, 7.364, 21.028], [4.831, 5.614, 22.116], [3.214, 3.787, 16.967], [7.341, 8.969, 16.913], [7.38, 5.564, 17.076], [10.079, 5.616, 22.131], [6.081, 5.615, 20.531], [6.123, 0.364, 22.497], [0.626, 2.065, 18.443], [2.065, 3.912, 18.81], [8.931, 7.367, 22.558], [4.706, 9.398, 16.524], [8.934, 0.373, 22.557], [2.042, 0.366, 18.883], [8.932, 3.864, 22.553], [4.83, 9.111, 22.121], [0.665, 9.032, 18.399], [0.83, 9.109, 20.546], [7.342, 2.133, 17.058], [8.59, 3.837, 17.324], [9.974, 7.34, 18.533], [0.874, 3.867, 22.496], [10.019, 5.509, 16.812], [4.627, 6.462, 15.342], [10.041, 3.824, 18.71], [3.358, 9.113, 20.734], [7.23, 7.401, 18.902], [1.982, 7.395, 18.852], [3.356, 7.574, 16.389], [8.61, 2.117, 20.734], [0.874, 0.366, 22.496], [7.496, 7.366, 21.024], [10.022, 0.263, 18.588], [3.683, 7.364, 22.548], [10.082, 9.115, 22.133], [5.997, 5.711, 18.481], [8.609, 9.118, 20.747], [3.355, 5.614, 20.732], [8.548, 0.309, 17.14], [0.837, 2.115, 20.54], [4.793, 4.036, 18.144], [7.233, 0.294, 18.807], [0.829, 5.619, 20.544], [3.362, 2.113, 20.739], [6.124, 3.871, 22.496], [5.89, 2.115, 18.366], [3.683, 0.362, 22.552], [5.885, 9.058, 18.381], [2.075, 2.113, 17.01], [4.615, 1.956, 16.595], [2.351, 5.67, 16.822], [7.497, 0.367, 21.029], [4.773, 7.284, 18.067], [8.608, 5.617, 20.743], [6.123, 7.361, 22.492], [8.693, 7.242, 16.928], [7.494, 3.867, 21.024], [3.326, 0.418, 17.201], [4.83, 2.114, 22.128], [9.789, 2.044, 16.832], [6.084, 2.121, 20.546], [0.278, 0.463, 14.058], [0.873, 7.366, 22.506], [6.084, 9.11, 20.539], [2.245, 3.864, 21.023], [2.246, 0.363, 21.025], [3.432, 0.877, 11.448], [8.864, 10.264, 13.442], [0.114, 4.595, 15.131], [5.294, 8.541, 11.362], [2.048, 9.281, 16.862], [4.46, 2.083, 14.451], [3.967, 8.402, 12.998], [1.109, 9.395, 15.058], [9.432, 2.028, 14.856], [8.095, 0.392, 15.124], [6.328, 4.798, 14.335], [6.461, 9.608, 15.291], [2.59, 7.117, 11.804], [8.388, 6.609, 14.944], [5.969, 8.719, 13.729]]}, "structure_after_r2SCAN": {"cell_angstrom": [10.5, 10.5, 28.0], "elements": "Si O O O O O O Si O Si O O Si O Si Si O O O O O O O Si O Si Si Si O Si O O Si O Si O O O Si Si O O O O O O Si Si O O O O O O Si Si O O O O O Si Si O O O O Si O Si O Si Hf O O Hf O O Hf Hf Hf O O Hf O O Hf O O O O O O Hf Hf O O Hf O O O O O O O O Hf O O Hf O O Hf Hf O O Hf O O O O O O Hf O Hf O O O Hf O O O Hf Hf Hf Hf O O O O O Hf Hf Mg Li Li O O Mg Mg Mg Mg O O Mg O O O", "tags": "111010101010111010011001010101100011111010010110000111001101001101000001211112221112221121212212111211121112221221221211222121111212212121212222111111111111111", "positions_angstrom": [[7.962, 5.039, 14.205], [5.192, 1.43, 12.466], [2.735, 7.858, 14.479], [4.388, 4.452, 6.327], [0.868, 2.744, 14.409], [7.135, 4.186, 6.26], [1.956, 1.847, 12.217], [8.097, 5.47, 6.636], [8.73, 3.749, 14.91], [2.338, 1.19, 6.072], [6.395, 1.381, 10.081], [5.652, 2.505, 7.705], [5.562, 6.269, 9.298], [6.962, 6.354, 10.145], [8.694, 3.545, 11.771], [0.326, 8.301, 8.697], [8.113, 8.048, 11.98], [5.387, 7.601, 8.305], [7.51, 8.94, 7.238], [7.213, 10.285, 12.003], [3.978, 3.791, 14.698], [2.685, 3.723, 8.04], [7.8, 0.941, 7.829], [1.552, 1.424, 13.815], [9.202, 10.196, 5.683], [6.61, 1.256, 11.682], [0.176, 9.542, 6.014], [4.838, 5.106, 14.241], [9.549, 5.746, 5.935], [1.275, 3.068, 11.304], [9.478, 6.137, 10.601], [5.148, 8.707, 6.043], [6.307, 1.23, 8.476], [0.181, 9.492, 7.628], [1.751, 8.378, 11.283], [7.818, 2.242, 12.249], [9.497, 8.451, 9.635], [4.24, 5.825, 10.145], [8.251, 5.423, 9.773], [5.132, 10.328, 6.299], [8.424, 4.853, 12.662], [1.743, 5.409, 6.099], [5.978, 4.854, 8.541], [10.275, 3.228, 11.921], [0.517, 6.892, 7.906], [3.377, 1.796, 9.792], [3.324, 5.607, 11.45], [0.481, 6.482, 6.332], [0.49, 7.967, 5.547], [2.345, 2.781, 5.614], [3.814, 0.568, 5.754], [2.676, 9.509, 11.933], [1.599, 8.501, 9.68], [2.931, 0.812, 14.451], [2.765, 4.144, 6.469], [6.256, 7.944, 6.974], [8.207, 3.887, 10.285], [4.289, 5.612, 12.782], [8.501, 5.274, 8.211], [2.272, 4.371, 11.44], [6.557, 0.323, 5.637], [7.849, 10.387, 6.567], [6.589, 8.731, 12.059], [0.224, 8.196, 11.922], [1.267, 0.123, 5.442], [0.99, 2.696, 9.76], [5.297, 0.058, 7.925], [2.272, 2.344, 8.785], [1.971, 1.234, 7.655], [5.749, 4.013, 7.151], [7.004, 6.656, 6.356], [9.392, 7.69, 11.07], [10.237, 1.922, 21.805], [4.839, 0.189, 18.355], [7.332, 3.646, 18.635], [0.9, 5.455, 18.088], [10.007, 8.809, 16.294], [3.839, 3.671, 22.231], [2.397, 7.17, 20.71], [4.988, 5.419, 21.798], [3.294, 3.594, 16.72], [7.408, 8.8, 16.64], [7.444, 5.342, 16.77], [10.235, 5.422, 21.813], [6.237, 5.42, 20.213], [6.279, 0.169, 22.179], [0.722, 1.866, 18.15], [2.188, 3.721, 18.537], [9.088, 7.173, 22.24], [4.764, 9.186, 16.286], [9.091, 0.178, 22.24], [2.161, 0.169, 18.586], [9.088, 3.67, 22.235], [4.986, 8.917, 21.803], [0.756, 8.858, 18.103], [0.987, 8.915, 20.228], [7.417, 1.944, 16.736], [8.688, 3.642, 17.037], [10.106, 7.148, 18.284], [1.03, 3.673, 22.178], [10.068, 5.327, 16.548], [4.752, 6.203, 15.405], [10.161, 3.633, 18.418], [3.515, 8.918, 20.416], [7.387, 7.186, 18.568], [2.146, 7.224, 18.443], [3.367, 7.351, 16.308], [8.766, 1.923, 20.416], [1.031, 0.172, 22.178], [7.652, 7.172, 20.706], [10.126, 0.076, 18.307], [3.839, 7.17, 22.23], [10.238, 8.921, 21.815], [6.074, 5.523, 18.166], [8.765, 8.924, 20.429], [3.511, 5.42, 20.414], [8.649, 0.117, 16.851], [0.994, 1.921, 20.222], [4.892, 3.848, 17.881], [7.358, 0.121, 18.515], [0.985, 5.425, 20.226], [3.518, 1.919, 20.421], [6.28, 3.677, 22.178], [6.0, 1.938, 18.068], [3.84, 0.168, 22.234], [5.968, 8.896, 18.1], [2.163, 1.933, 16.744], [4.706, 1.795, 16.332], [2.361, 5.426, 16.538], [7.653, 0.173, 20.712], [4.866, 7.137, 17.93], [8.764, 5.423, 20.425], [6.279, 7.166, 22.174], [8.743, 7.065, 16.721], [7.65, 3.673, 20.706], [3.417, 0.232, 16.893], [4.986, 1.92, 21.81], [9.864, 1.852, 16.555], [6.24, 1.926, 20.228], [0.383, 0.26, 13.893], [1.029, 7.172, 22.188], [6.24, 8.916, 20.221], [2.401, 3.67, 20.705], [2.402, 0.169, 20.707], [3.503, 0.752, 11.355], [8.967, 9.986, 13.231], [0.232, 4.426, 14.882], [5.339, 8.386, 11.159], [2.101, 9.138, 16.566], [4.55, 1.943, 14.28], [4.02, 8.156, 12.881], [1.166, 9.109, 14.784], [9.494, 1.851, 14.566], [8.179, 0.188, 14.846], [6.377, 4.656, 14.125], [6.512, 9.451, 15.052], [2.517, 6.992, 11.681], [8.429, 6.492, 14.734], [5.94, 8.539, 13.547]]}, "run_times": ["melt and quench of 2 cells with the learned potential PET-MAD, 64 runs (159 atoms): 2,486 to 4,878 s each on 4 vCPUs (AMD EPYC, Intel Xeon).", "r²SCAN relaxation, 127 runs (159 atoms): 87 to 1,360 s each on 16 vCPUs (AMD EPYC, Intel Xeon).", "HSE06 single point, 4 runs (159 atoms): 569 to 758 s each on 16 vCPUs (Intel Xeon)."]}